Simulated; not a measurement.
{"formula": "Y2RhSi", "space_group": "Amm2", "property": "plasma frequency and Fermi velocity", "method": {"name": "r²SCAN", "program": "The DFT code and BoltzTraP2 26.3.1", "known_error": "In our tests on 28 metals, its plasma frequencies missed the measured ones by 13% in the median and were mostly too high, most of all in the magnets Fe and FeSn, at 1.7 and 2.6 times the measured."}, "notes": ["BoltzTraP2 interpolated the bands from 375 irreducible k-points. The sums over the Fermi surface are at 300 K, without spin–orbit coupling. The plasma frequency is Drude's, unscreened. All electrons are taken to have one mean free path λ, which isn't calculated. Correlations that make electrons heavier are left out."], "structure": {"cell": {"a": 3.998, "b": 4.14, "c": 10.601}, "sites": [["Y", "2a", 0, 0, 0], ["Y", "2b", 0.5, 0, 0.2807], ["Rh", "2a", 0, 0, 0.7149], ["Si", "2b", 0.5, 0, 0.5736]], "relaxed_in": "r²SCAN", "starting_structure": "a calculated one from the Alexandria database"}, "values": {"plasma_frequency_eV": 2.91, "rms_fermi_velocity_1e5_m_per_s": 3.56, "resistivity_times_mean_free_path_1e-16_ohm_m2": 22.5, "lowest_plasma_frequency_eV": 2.09, "highest_plasma_frequency_eV": 3.39, "resistivity_times_mean_free_path_along_best_axis_1e-16_ohm_m2": 18.5, "resistivity_times_mean_free_path_along_worst_axis_1e-16_ohm_m2": 39.9}, "ground_state": {"method": "r²SCAN", "program": "dft", "energy_above_hull_meV_per_atom": 31, "magnetic_order": "none"}, "notes_on_the_results": {"notes": ["The plasma frequency is 3.39 eV along a, 3.09 along b and 2.09 along c, with a root mean square of 2.91. On their own k-mesh, these sums have 0.56 states per eV and atom at the Fermi level.", "The resistivity times λ is 18.5 × 10⁻¹⁶ Ω m² along a, 18.5 along b and 39.9 along c, with a harmonic mean of 22.5."]}, "run_times": {"this_property": ["r²SCAN single point with band energies, 3 runs (4 atoms, 480 k-points): from 13 s (bands at 156 k-points) to 21 s (bands at 320 k-points) on 4 vCPUs (AMD EPYC), summing to 48 s.", "BoltzTraP2, band interpolation and Boltzmann transport, 2 runs (4 atoms, 4 bands): 3 s (156 irreducible k-points) and 4 s (375 irreducible k-points) on 4 vCPUs (AMD EPYC).", "Together these used 3.7 vCPU-minutes."]}}